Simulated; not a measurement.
{"formula": "ZrRu2P2", "space_group": "I4/mmm", "property": "Bader charges", "method": {"name": "r²SCAN, with Bader's analysis of the density", "program": "our DFT code", "known_error": "In our tests on over 100 crystals, our DFT code's and VASP's mean charges of an element differed by 0.01 e in the median, and by about 0.3 e at most, in perchlorates, where our DFT code's match a calculation with all the electrons."}, "notes": ["A Bader charge is not an oxidation state: in a salt it's usually smaller, and in an alloy it also counts how the atoms share the space.", "Our own script averages the atoms' charges, and gives any maximum of the density on a bond between two like atoms of a non-metal or metalloid to those atoms.", "Electrons between the atoms, as in an electride, count as an atom's unless the density has a maximum there."], "structure": {"cell": {"a": 3.952, "c": 9.356}, "sites": [["Zr", "2a", 0, 0, 0], ["Ru", "4d", 0, 0.5, 0.25], ["P", "4e", 0, 0, 0.3809]], "relaxed_in": "r²SCAN", "starting_structure": "a calculated one from the Alexandria database"}, "values": {"mean_charges_e": {"Zr": 1.73, "Ru": -0.36, "P": -0.51}, "mean_basin_volumes_Å3": {"Zr": 13.8, "Ru": 15.4, "P": 14.2}}, "ground_state": {"method": "r²SCAN", "program": "our DFT code", "energy_above_hull_meV_per_atom": 63, "magnetic_order": "none"}, "run_times": {"this_property": ["Our DFT code, r²SCAN single point with Bader charges (5 atoms, 1,200 k-points): 19 s on 4 vCPUs (Intel Xeon)."]}}